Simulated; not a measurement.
{"material": "amorphous Zr₀.₆Ca₀.₄O₁.₆ on GaN", "family": "amorphous insulators on GaN and silicon carbide", "design": {"channel": "GaN", "host": "Zr", "guest": "Ca", "share": 0.4, "nitrogen": 0}, "what": "one periodic stack of amorphous Zr₀.₆Ca₀.₄O₁.₆ and GaN(0001), with two interfaces", "formula": "Ca17Ga120Zr25H18N120O76", "method": "Quenched from the melt with the learned potential PET-MAD, and partly relaxed in r²SCAN with the channel's inner planes held. The barriers use this stack's line-up, HSE06 edges for the channel, and dielectric-dependent PBE0 edges for the vibrating glass. The channel is two mirrored halves, whose backs are capped with hydrogen and face each other across a gap.", "check_against_measurements": {"summary": "Barriers for holes were compared with 18 photoemission values from three groups, mostly of simple oxides on GaN. A change of insulator within one group's values was 0.63 eV off, against 1.03 eV for predicting no change, but among the metal oxides alone it was hardly better than predicting no change. Barriers for electrons failed the same check (1.6 eV off, no better than no change), and oxynitrides, the interface's own dipole and the other properties are unchecked.", "properties": {"barrier for holes": {"bar": "missed, with an error in a change of 0.63 eV, where 0.5 was allowed and predicting no change gives 1.03", "least_change_taken_as_resolved": "0.65 eV"}}, "failed": {"barrier for electrons": "an error in a change of 1.63 eV, against a bar of 0.50 and 1.60 for predicting no change"}}, "known_limit": "Against 12 measured cases on GaN and SiC, ten of this method's conduction edges were within about 0.8 eV, as often high as low. MgO's was about 3 eV too low, and that of an oxide of Al and Ti 1.5 eV too high. So a change in the barrier for electrons between insulators was no better than predicting none.", "caveats": ["By our own rule, a cell is partly crystallised if its cations' strongest Bragg peak is over half a perfect crystal's. Glassy ones have 0.15 to 0.4 of it, and some lie between.", "The hybrid's gaps of these glasses can miss those of real films by about 2 eV either way. Silica's is 9.9 eV against a measured 8.9 (Afanas'ev and Stesmans, 2000), and MgO's barriers on GaN are 2.3 eV for holes and 0.1 for electrons, against a measured 1.2 and 2.8 (Supardan and colleagues, 2019)."], "against_photoemission": "This very pair wasn't compared. In the check's ZrO₂ on GaN, the insulator's conduction edge over the channel's valence edge is 0.32 eV below one group's measured value, and the barrier for holes is 0.75 eV above one group's measured value. This design may miss by another amount.", "quench_ps": 13.8, "partly_crystallised": false, "strongest_bragg_peak_of_the_cations": 0.214, "barriers_ev": {"electrons": 2.018, "holes": 0.622}, "r2scan_gap_at_one_k_point_ev": 2.153, "largest_force_left_ev_angstrom": 0.076, "structure_from_learned_potential": {"lattice_angstrom": [[9.567, 5.524, 0.0], [-9.567, 5.524, 0.0], [0.0, 0.0, 47.186]], "sites_fractional": [["Ga", 0.9959, 0.4958, 0.5948], ["Ga", 0.1712, 0.8392, 0.5951], ["Ga", 0.0018, 0.0026, 0.5865], ["Ga", 0.1677, 0.3369, 0.596], ["Ga", 0.3416, 0.6689, 0.5955], ["Ga", 0.3396, 0.1684, 0.5938], ["Ga", 0.505, 0.5051, 0.595], ["Ga", 0.6699, 0.834, 0.5962], ["Ga", 0.5011, 0.9995, 0.5934], ["Ga", 0.6658, 0.3339, 0.595], ["Ga", 0.8326, 0.6637, 0.5965], ["Ga", 0.8373, 0.1708, 0.5939], ["N", 0.169, 0.6677, 0.5835], ["N", 0.3346, 0.0008, 0.5799], ["N", 0.1705, 0.1702, 0.5813], ["N", 0.3346, 0.5003, 0.5813], ["N", 0.5048, 0.834, 0.5808], ["N", 0.5012, 0.3371, 0.5807], ["N", 0.6722, 0.6703, 0.5814], ["N", 0.8334, 0.0004, 0.5806], ["N", 0.6686, 0.168, 0.581], ["N", 0.8344, 0.5014, 0.5807], ["N", 0.0008, 0.8332, 0.5817], ["N", 0.0038, 0.3356, 0.5803], ["Ga", 0.1672, 0.6663, 0.5406], ["Ga", 0.3335, 1.0, 0.5391], ["Ga", 0.1694, 0.1697, 0.5389], ["Ga", 0.3337, 0.5002, 0.54], ["Ga", 0.5005, 0.833, 0.5397], ["Ga", 0.5009, 0.3346, 0.5396], ["Ga", 0.6676, 0.6671, 0.5401], ["Ga", 0.8307, 0.9995, 0.5387], ["Ga", 0.6667, 0.1673, 0.5397], ["Ga", 0.8333, 0.5, 0.5398], ["Ga", 0.9997, 0.8306, 0.5391], ["Ga", 0.0009, 0.334, 0.5395], ["N", 0.0, 0.5, 0.526], ["N", 0.1667, 0.8333, 0.526], ["N", 0.0, 0.0, 0.526], ["N", 0.1667, 0.3333, 0.526], ["N", 0.3333, 0.6667, 0.526], ["N", 0.3333, 0.1667, 0.526], ["N", 0.5, 0.5, 0.526], ["N", 0.6667, 0.8333, 0.526], ["N", 0.5, 0.0, 0.526], ["N", 0.6667, 0.3333, 0.526], ["N", 0.8333, 0.6667, 0.526], ["N", 0.8333, 0.1667, 0.526], ["Ga", 0.0, 0.5, 0.4845], ["Ga", 0.1667, 0.8333, 0.4845], ["Ga", 0.0, 0.0, 0.4845], ["Ga", 0.1667, 0.3333, 0.4845], ["Ga", 0.3333, 0.6667, 0.4845], ["Ga", 0.3333, 0.1667, 0.4845], ["Ga", 0.5, 0.5, 0.4845], ["Ga", 0.6667, 0.8333, 0.4845], ["Ga", 0.5, 0.0, 0.4845], ["Ga", 0.6667, 0.3333, 0.4845], ["Ga", 0.8333, 0.6667, 0.4845], ["Ga", 0.8333, 0.1667, 0.4845], ["N", 0.1667, 0.6667, 0.471], ["N", 0.3333, 1.0, 0.471], ["N", 0.1667, 0.1667, 0.471], ["N", 0.3333, 0.5, 0.471], ["N", 0.5, 0.8333, 0.471], ["N", 0.5, 0.3333, 0.471], ["N", 0.6667, 0.6667, 0.471], ["N", 0.8333, 1.0, 0.471], ["N", 0.6667, 0.1667, 0.471], ["N", 0.8333, 0.5, 0.471], ["N", 0.0, 0.8333, 0.471], ["N", 1.0, 0.3333, 0.471], ["Ga", 0.1667, 0.6667, 0.4295], ["Ga", 0.3333, 1.0, 0.4295], ["Ga", 0.1667, 0.1667, 0.4295], ["Ga", 0.3333, 0.5, 0.4295], ["Ga", 0.5, 0.8333, 0.4295], ["Ga", 0.5, 0.3333, 0.4295], ["Ga", 0.6667, 0.6667, 0.4295], ["Ga", 0.8333, 1.0, 0.4295], ["Ga", 0.6667, 0.1667, 0.4295], ["Ga", 0.8333, 0.5, 0.4295], ["Ga", 0.0, 0.8333, 0.4295], ["Ga", 1.0, 0.3333, 0.4295], ["N", 0.0, 0.5, 0.4159], ["N", 0.1667, 0.8333, 0.4159], ["N", 0.0, 0.0, 0.4159], ["N", 0.1667, 0.3333, 0.4159], ["N", 0.3333, 0.6667, 0.4159], ["N", 0.3333, 0.1667, 0.4159], ["N", 0.5, 0.5, 0.4159], ["N", 0.6667, 0.8333, 0.4159], ["N", 0.5, 0.0, 0.4159], ["N", 0.6667, 0.3333, 0.4159], ["N", 0.8333, 0.6667, 0.4159], ["N", 0.8333, 0.1667, 0.4159], ["Ga", 0.0, 0.5, 0.3745], ["Ga", 0.1667, 0.8333, 0.3745], ["Ga", 0.0, 0.0, 0.3745], ["Ga", 0.1667, 0.3333, 0.3745], ["Ga", 0.3333, 0.6667, 0.3745], ["Ga", 0.3333, 0.1667, 0.3745], ["Ga", 0.5, 0.5, 0.3745], ["Ga", 0.6667, 0.8333, 0.3745], ["Ga", 0.5, 0.0, 0.3745], ["Ga", 0.6667, 0.3333, 0.3745], ["Ga", 0.8333, 0.6667, 0.3745], ["Ga", 0.8333, 0.1667, 0.3745], ["N", 0.1667, 0.6667, 0.3609], ["N", 0.3333, 1.0, 0.3609], ["N", 0.1667, 0.1667, 0.3609], ["N", 0.3333, 0.5, 0.3609], ["N", 0.5, 0.8333, 0.3609], ["N", 0.5, 0.3333, 0.3609], ["N", 0.6667, 0.6667, 0.3609], ["N", 0.8333, 1.0, 0.3609], ["N", 0.6667, 0.1667, 0.3609], ["N", 0.8333, 0.5, 0.3609], ["N", 0.0, 0.8333, 0.3609], ["N", 1.0, 0.3333, 0.3609], ["H", 0.3333, 1.0, 0.3393], ["H", 0.1667, 0.1667, 0.3393], ["H", 0.3333, 0.5, 0.3393], ["H", 0.5, 0.8333, 0.3393], ["H", 0.6667, 0.6667, 0.3393], ["H", 0.6667, 0.1667, 0.3393], ["H", 0.8333, 0.5, 0.3393], ["H", 0.0, 0.8333, 0.3393], ["H", 1.0, 0.3333, 0.3393], ["Ga", 0.0018, 0.4971, 0.9991], ["Ga", 0.1662, 0.8325, 0.0068], ["Ga", 0.0051, 0.0018, 0.9999], ["Ga", 0.1678, 0.3375, 0.001], ["Ga", 0.3384, 0.6779, 0.0016], ["Ga", 0.3369, 0.1663, 0.9996], ["Ga", 0.4972, 0.4962, 0.0027], ["Ga", 0.6644, 0.8295, 0.9992], ["Ga", 0.5036, 0.005, 0.9939], ["Ga", 0.6684, 0.3314, 0.0078], ["Ga", 0.826, 0.6653, 0.9979], ["Ga", 0.8388, 0.1605, 0.9966], ["N", 0.164, 0.6647, 0.0148], ["N", 0.336, 0.9991, 0.0128], ["N", 0.1716, 0.1713, 0.0135], ["N", 0.3326, 0.5056, 0.0141], ["N", 0.5052, 0.8434, 0.013], ["N", 0.5006, 0.329, 0.0154], ["N", 0.6645, 0.6645, 0.0146], ["N", 0.8345, 0.9938, 0.0133], ["N", 0.6713, 0.1647, 0.0122], ["N", 0.8358, 0.5021, 0.0126], ["N", 0.9966, 0.829, 0.0132], ["N", 0.9985, 0.3309, 0.0134], ["Ga", 0.1663, 0.665, 0.0561], ["Ga", 0.3364, 0.0016, 0.0549], ["Ga", 0.1672, 0.1673, 0.0549], ["Ga", 0.3327, 0.5006, 0.0554], ["Ga", 0.5018, 0.8357, 0.0544], ["Ga", 0.4987, 0.3327, 0.0565], ["Ga", 0.6669, 0.6675, 0.0552], ["Ga", 0.8331, 0.9991, 0.0544], ["Ga", 0.6674, 0.1632, 0.0546], ["Ga", 0.8357, 0.5026, 0.0553], ["Ga", 0.9979, 0.8329, 0.0554], ["Ga", 0.999, 0.332, 0.0546], ["N", 0.0, 0.5, 0.0686], ["N", 0.1667, 0.8333, 0.0686], ["N", 0.0, 0.0, 0.0686], ["N", 0.1667, 0.3333, 0.0686], ["N", 0.3333, 0.6667, 0.0686], ["N", 0.3333, 0.1667, 0.0686], ["N", 0.5, 0.5, 0.0686], ["N", 0.6667, 0.8333, 0.0686], ["N", 0.5, 0.0, 0.0686], ["N", 0.6667, 0.3333, 0.0686], ["N", 0.8333, 0.6667, 0.0686], ["N", 0.8333, 0.1667, 0.0686], ["Ga", 0.0, 0.5, 0.1101], ["Ga", 0.1667, 0.8333, 0.1101], ["Ga", 0.0, 0.0, 0.1101], ["Ga", 0.1667, 0.3333, 0.1101], ["Ga", 0.3333, 0.6667, 0.1101], ["Ga", 0.3333, 0.1667, 0.1101], ["Ga", 0.5, 0.5, 0.1101], ["Ga", 0.6667, 0.8333, 0.1101], ["Ga", 0.5, 0.0, 0.1101], ["Ga", 0.6667, 0.3333, 0.1101], ["Ga", 0.8333, 0.6667, 0.1101], ["Ga", 0.8333, 0.1667, 0.1101], ["N", 0.1667, 0.6667, 0.1236], ["N", 0.3333, 1.0, 0.1236], ["N", 0.1667, 0.1667, 0.1236], ["N", 0.3333, 0.5, 0.1236], ["N", 0.5, 0.8333, 0.1236], ["N", 0.5, 0.3333, 0.1236], ["N", 0.6667, 0.6667, 0.1236], ["N", 0.8333, 1.0, 0.1236], ["N", 0.6667, 0.1667, 0.1236], ["N", 0.8333, 0.5, 0.1236], ["N", 0.0, 0.8333, 0.1236], ["N", 1.0, 0.3333, 0.1236], ["Ga", 0.1667, 0.6667, 0.1651], ["Ga", 0.3333, 1.0, 0.1651], ["Ga", 0.1667, 0.1667, 0.1651], ["Ga", 0.3333, 0.5, 0.1651], ["Ga", 0.5, 0.8333, 0.1651], ["Ga", 0.5, 0.3333, 0.1651], ["Ga", 0.6667, 0.6667, 0.1651], ["Ga", 0.8333, 1.0, 0.1651], ["Ga", 0.6667, 0.1667, 0.1651], ["Ga", 0.8333, 0.5, 0.1651], ["Ga", 0.0, 0.8333, 0.1651], ["Ga", 1.0, 0.3333, 0.1651], ["N", 0.0, 0.5, 0.1787], ["N", 0.1667, 0.8333, 0.1787], ["N", 0.0, 0.0, 0.1787], ["N", 0.1667, 0.3333, 0.1787], ["N", 0.3333, 0.6667, 0.1787], ["N", 0.3333, 0.1667, 0.1787], ["N", 0.5, 0.5, 0.1787], ["N", 0.6667, 0.8333, 0.1787], ["N", 0.5, 0.0, 0.1787], ["N", 0.6667, 0.3333, 0.1787], ["N", 0.8333, 0.6667, 0.1787], ["N", 0.8333, 0.1667, 0.1787], ["Ga", 0.0, 0.5, 0.2202], ["Ga", 0.1667, 0.8333, 0.2202], ["Ga", 0.0, 0.0, 0.2202], ["Ga", 0.1667, 0.3333, 0.2202], ["Ga", 0.3333, 0.6667, 0.2202], ["Ga", 0.3333, 0.1667, 0.2202], ["Ga", 0.5, 0.5, 0.2202], ["Ga", 0.6667, 0.8333, 0.2202], ["Ga", 0.5, 0.0, 0.2202], ["Ga", 0.6667, 0.3333, 0.2202], ["Ga", 0.8333, 0.6667, 0.2202], ["Ga", 0.8333, 0.1667, 0.2202], ["N", 0.1667, 0.6667, 0.2337], ["N", 0.3333, 1.0, 0.2337], ["N", 0.1667, 0.1667, 0.2337], ["N", 0.3333, 0.5, 0.2337], ["N", 0.5, 0.8333, 0.2337], ["N", 0.5, 0.3333, 0.2337], ["N", 0.6667, 0.6667, 0.2337], ["N", 0.8333, 1.0, 0.2337], ["N", 0.6667, 0.1667, 0.2337], ["N", 0.8333, 0.5, 0.2337], ["N", 0.0, 0.8333, 0.2337], ["N", 1.0, 0.3333, 0.2337], ["H", 0.3333, 1.0, 0.2553], ["H", 0.1667, 0.1667, 0.2553], ["H", 0.3333, 0.5, 0.2553], ["H", 0.5, 0.8333, 0.2553], ["H", 0.6667, 0.6667, 0.2553], ["H", 0.6667, 0.1667, 0.2553], ["H", 0.8333, 0.5, 0.2553], ["H", 0.0, 0.8333, 0.2553], ["H", 1.0, 0.3333, 0.2553], ["O", 0.1764, 0.8575, 0.6345], ["Zr", 0.8123, 0.4846, 0.659], ["O", 0.6436, 0.8663, 0.8239], ["O", 0.7321, 0.0022, 0.9062], ["O", 0.1389, 0.4827, 0.6864], ["O", 0.1204, 0.3575, 0.7988], ["O", 0.8039, 0.1452, 0.8576], ["O", 0.6686, 0.3517, 0.6329], ["O", 0.5153, 0.093, 0.6867], ["O", 0.216, 0.0448, 0.683], ["O", 0.2825, 0.829, 0.6892], ["O", 0.6428, 0.7971, 0.9606], ["O", 0.5332, 0.3012, 0.7359], ["Ca", 0.5003, 0.2131, 0.9238], ["O", 0.5529, 0.5623, 0.8585], ["Zr", 0.4449, 0.812, 0.8288], ["O", 0.1406, 0.3482, 0.8657], ["O", 0.9799, 0.1695, 0.6886], ["Zr", 0.9423, 0.3521, 0.7669], ["O", 0.4864, 0.9914, 0.6319], ["O", 0.9352, 0.6532, 0.8922], ["Zr", 0.2161, 0.5408, 0.9414], ["O", 0.6287, 0.0896, 0.736], ["O", 0.0407, 0.1228, 0.9096], ["Zr", 0.4618, 0.9162, 0.7161], ["Zr", 0.8685, 0.5101, 0.815], ["Ca", 0.9955, 0.8391, 0.6638], ["Zr", 0.1745, 0.1814, 0.874], ["O", 0.5082, 0.5297, 0.6334], ["O", 0.0045, 0.7021, 0.8349], ["O", 0.5758, 0.8548, 0.6894], ["Ca", 0.5249, 0.8703, 0.9298], ["Ca", 0.1472, 0.305, 0.7214], ["O", 0.9205, 0.8872, 0.7942], ["Ca", 0.6897, 0.7325, 0.7898], ["O", 0.6731, 0.8379, 0.6354], ["O", 0.719, 0.5508, 0.8031], ["Zr", 0.6719, 0.2693, 0.7122], ["O", 0.3392, 0.9726, 0.744], ["Ca", 0.1677, 0.6613, 0.6524], ["O", 0.9489, 0.1824, 0.7542], ["Zr", 0.5285, 0.4324, 0.8258], ["O", 0.3452, 0.2737, 0.8466], ["Ca", 0.2021, 0.7991, 0.7817], ["O", 0.3122, 0.235, 0.9075], ["O", 0.8324, 0.3934, 0.7391], ["Zr", 0.3604, 0.0936, 0.8365], ["Zr", 0.5292, 0.48, 0.7248], ["O", 0.862, 0.1327, 0.9602], ["Zr", 0.165, 0.96, 0.722], ["O", 0.199, 0.9975, 0.8065], ["Zr", 0.1894, 0.1864, 0.9422], ["O", 0.4511, 0.5289, 0.8018], ["O", 0.148, 0.1071, 0.7404], ["Zr", 0.0752, 0.6215, 0.8696], ["O", 0.0211, 0.5002, 0.9605], ["O", 0.4258, 0.9694, 0.8162], ["O", 0.2575, 0.6789, 0.851], ["O", 0.0483, 0.0062, 0.9622], ["Ca", 0.3518, 0.3389, 0.656], ["O", 0.4054, 0.5923, 0.9223], ["O", 0.7071, 0.4379, 0.8525], ["O", 0.3496, 0.1641, 0.6325], ["Zr", 0.2921, 0.5173, 0.7777], ["Ca", 0.8523, 0.932, 0.936], ["O", 0.4532, 0.5209, 0.6888], ["Ca", 0.0822, 0.1183, 0.7838], ["O", 0.1634, 0.3323, 0.6351], ["O", 0.7043, 0.7522, 0.9041], ["O", 0.8413, 0.3055, 0.8061], ["O", 0.8494, 0.6613, 0.6353], ["Ca", 0.8663, 0.6372, 0.7262], ["O", 0.6903, 0.4642, 0.6948], ["O", 0.1326, 0.5554, 0.9053], ["Zr", 0.7067, 0.2616, 0.8672], ["O", 0.3525, 0.431, 0.7471], ["Ca", 0.6723, 0.045, 0.6581], ["O", 0.8593, 0.1694, 0.6318], ["O", 0.649, 0.4899, 0.9132], ["O", 0.1785, 0.3516, 0.9602], ["O", 0.9916, 0.6337, 0.6846], ["Zr", 0.5158, 0.687, 0.6588], ["Ca", 0.8927, 0.2173, 0.9178], ["Zr", 0.3506, 0.0155, 0.6573], ["O", 0.024, 0.1071, 0.8367], ["O", 0.3624, 0.6766, 0.6351], ["Ca", 0.3572, 0.5627, 0.8755], ["O", 0.3227, 0.7109, 0.9637], ["Ca", 0.8666, 0.5267, 0.9317], ["O", 0.836, 0.8194, 0.8568], ["Zr", 0.5963, 0.607, 0.9383], ["O", 0.5068, 0.2478, 0.811], ["O", 0.3437, 0.169, 0.9611], ["Zr", 0.9973, 0.3098, 0.6604], ["Zr", 0.1603, 0.6335, 0.7159], ["O", 0.352, 0.7222, 0.7333], ["O", 0.9472, 0.4359, 0.8526], ["O", 0.9796, 0.4751, 0.6343], ["Zr", 0.9917, 0.2767, 0.8356], ["O", 0.5094, 0.8152, 0.8724], ["O", 0.8114, 0.3048, 0.6788], ["Zr", 0.0093, 0.8958, 0.8305], ["O", 0.4808, 0.4619, 0.9654], ["O", 0.6722, 0.6456, 0.7432], ["Ca", 0.5042, 0.1402, 0.7706], ["O", 0.504, 0.1369, 0.8716], ["Zr", 0.74, 0.6225, 0.8785], ["Ca", 0.8689, 0.0042, 0.7212], ["O", 0.9543, 0.8624, 0.7096], ["O", 0.1301, 0.4779, 0.7465], ["O", 0.7971, 0.653, 0.9597], ["O", 0.7504, 0.3045, 0.907], ["O", 0.1763, 0.0021, 0.8624], ["O", 0.0081, 0.5619, 0.7857], ["Zr", 0.7153, 0.9123, 0.8684], ["O", 0.5157, 0.0355, 0.9561], ["O", 0.3449, 0.7055, 0.7929], ["O", 0.0922, 0.7458, 0.7387]]}, "structure_after_r2scan": {"lattice_angstrom": [[9.567, 5.524, 0.0], [-9.567, 5.524, 0.0], [0.0, 0.0, 47.186]], "sites_fractional": [["Ga", 0.993, 0.4931, 0.5949], ["Ga", 0.1695, 0.8371, 0.5951], ["Ga", 0.0002, 0.0012, 0.587], ["Ga", 0.1655, 0.3351, 0.5962], ["Ga", 0.3392, 0.6667, 0.5954], ["Ga", 0.3379, 0.1662, 0.5942], ["Ga", 0.5023, 0.5024, 0.5952], ["Ga", 0.6674, 0.8312, 0.5964], ["Ga", 0.4998, 0.998, 0.5938], ["Ga", 0.6641, 0.3322, 0.5949], ["Ga", 0.8306, 0.6615, 0.5966], ["Ga", 0.8349, 0.1682, 0.5941], ["N", 0.1668, 0.6655, 0.5833], ["N", 0.3334, 0.9991, 0.58], ["N", 0.1691, 0.1687, 0.5814], ["N", 0.3325, 0.4986, 0.5812], ["N", 0.5029, 0.8322, 0.5809], ["N", 0.4993, 0.335, 0.5807], ["N", 0.67, 0.668, 0.5814], ["N", 0.8314, 0.998, 0.5807], ["N", 0.667, 0.1664, 0.581], ["N", 0.8326, 0.4996, 0.5806], ["N", 0.9992, 0.8317, 0.5817], ["N", 0.0014, 0.3332, 0.5804], ["Ga", 0.1669, 0.6659, 0.5408], ["Ga", 0.3336, 0.9999, 0.5394], ["Ga", 0.1693, 0.1696, 0.5392], ["Ga", 0.3334, 0.5, 0.5402], ["Ga", 0.5003, 0.8329, 0.5399], ["Ga", 0.5006, 0.3344, 0.5398], ["Ga", 0.6672, 0.6668, 0.5403], ["Ga", 0.8304, 0.9993, 0.539], ["Ga", 0.6665, 0.1671, 0.5399], ["Ga", 0.833, 0.4998, 0.5399], ["Ga", 0.9994, 0.8306, 0.5394], ["Ga", 0.0006, 0.3338, 0.5397], ["N", 0.0, 0.5, 0.526], ["N", 0.1667, 0.8333, 0.526], ["N", 0.0, 0.0, 0.526], ["N", 0.1667, 0.3333, 0.526], ["N", 0.3333, 0.6667, 0.526], ["N", 0.3333, 0.1667, 0.526], ["N", 0.5, 0.5, 0.526], ["N", 0.6667, 0.8333, 0.526], ["N", 0.5, 0.0, 0.526], ["N", 0.6667, 0.3333, 0.526], ["N", 0.8333, 0.6667, 0.526], ["N", 0.8333, 0.1667, 0.526], ["Ga", 0.0, 0.5, 0.4845], ["Ga", 0.1667, 0.8333, 0.4845], ["Ga", 0.0, 0.0, 0.4845], ["Ga", 0.1667, 0.3333, 0.4845], ["Ga", 0.3333, 0.6667, 0.4845], ["Ga", 0.3333, 0.1667, 0.4845], ["Ga", 0.5, 0.5, 0.4845], ["Ga", 0.6667, 0.8333, 0.4845], ["Ga", 0.5, 0.0, 0.4845], ["Ga", 0.6667, 0.3333, 0.4845], ["Ga", 0.8333, 0.6667, 0.4845], ["Ga", 0.8333, 0.1667, 0.4845], ["N", 0.1667, 0.6667, 0.471], ["N", 0.3333, 1.0, 0.471], ["N", 0.1667, 0.1667, 0.471], ["N", 0.3333, 0.5, 0.471], ["N", 0.5, 0.8333, 0.471], ["N", 0.5, 0.3333, 0.471], ["N", 0.6667, 0.6667, 0.471], ["N", 0.8333, 1.0, 0.471], ["N", 0.6667, 0.1667, 0.471], ["N", 0.8333, 0.5, 0.471], ["N", 0.0, 0.8333, 0.471], ["N", 1.0, 0.3333, 0.471], ["Ga", 0.1667, 0.6667, 0.4295], ["Ga", 0.3333, 1.0, 0.4295], ["Ga", 0.1667, 0.1667, 0.4295], ["Ga", 0.3333, 0.5, 0.4295], ["Ga", 0.5, 0.8333, 0.4295], ["Ga", 0.5, 0.3333, 0.4295], ["Ga", 0.6667, 0.6667, 0.4295], ["Ga", 0.8333, 1.0, 0.4295], ["Ga", 0.6667, 0.1667, 0.4295], ["Ga", 0.8333, 0.5, 0.4295], ["Ga", 0.0, 0.8333, 0.4295], ["Ga", 1.0, 0.3333, 0.4295], ["N", 0.0, 0.5, 0.4159], ["N", 0.1667, 0.8333, 0.4159], ["N", 0.0, 0.0, 0.4159], ["N", 0.1667, 0.3333, 0.4159], ["N", 0.3333, 0.6667, 0.4159], ["N", 0.3333, 0.1667, 0.4159], ["N", 0.5, 0.5, 0.4159], ["N", 0.6667, 0.8333, 0.4159], ["N", 0.5, 0.0, 0.4159], ["N", 0.6667, 0.3333, 0.4159], ["N", 0.8333, 0.6667, 0.4159], ["N", 0.8333, 0.1667, 0.4159], ["Ga", 0.0, 0.5, 0.3745], ["Ga", 0.1667, 0.8333, 0.3745], ["Ga", 0.0, 0.0, 0.3745], ["Ga", 0.1667, 0.3333, 0.3745], ["Ga", 0.3333, 0.6667, 0.3745], ["Ga", 0.3333, 0.1667, 0.3745], ["Ga", 0.5, 0.5, 0.3745], ["Ga", 0.6667, 0.8333, 0.3745], ["Ga", 0.5, 0.0, 0.3745], ["Ga", 0.6667, 0.3333, 0.3745], ["Ga", 0.8333, 0.6667, 0.3745], ["Ga", 0.8333, 0.1667, 0.3745], ["N", 0.1667, 0.6667, 0.3609], ["N", 0.3333, 1.0, 0.3609], ["N", 0.1667, 0.1667, 0.3609], ["N", 0.3333, 0.5, 0.3609], ["N", 0.5, 0.8333, 0.3609], ["N", 0.5, 0.3333, 0.3609], ["N", 0.6667, 0.6667, 0.3609], ["N", 0.8333, 1.0, 0.3609], ["N", 0.6667, 0.1667, 0.3609], ["N", 0.8333, 0.5, 0.3609], ["N", 0.0, 0.8333, 0.3609], ["N", 1.0, 0.3333, 0.3609], ["H", 0.3333, 1.0, 0.3393], ["H", 0.1667, 0.1667, 0.3393], ["H", 0.3333, 0.5, 0.3393], ["H", 0.5, 0.8333, 0.3393], ["H", 0.6667, 0.6667, 0.3393], ["H", 0.6667, 0.1667, 0.3393], ["H", 0.8333, 0.5, 0.3393], ["H", 0.0, 0.8333, 0.3393], ["H", 1.0, 0.3333, 0.3393], ["Ga", 0.9995, 0.4978, 0.9991], ["Ga", 0.1657, 0.8329, 0.0061], ["Ga", 0.0038, 0.0025, 0.9994], ["Ga", 0.1664, 0.3394, 0.0005], ["Ga", 0.3368, 0.6791, 0.0013], ["Ga", 0.3349, 0.1667, 0.9989], ["Ga", 0.4958, 0.4968, 0.002], ["Ga", 0.6627, 0.8307, 0.9991], ["Ga", 0.5023, 0.006, 0.994], ["Ga", 0.6665, 0.3317, 0.0072], ["Ga", 0.8241, 0.6665, 0.9976], ["Ga", 0.8374, 0.1621, 0.9966], ["N", 0.1627, 0.6652, 0.0148], ["N", 0.3345, 0.0001, 0.0128], ["N", 0.1702, 0.1726, 0.0132], ["N", 0.3317, 0.5068, 0.0139], ["N", 0.5035, 0.8438, 0.0132], ["N", 0.4988, 0.3295, 0.0151], ["N", 0.6625, 0.6651, 0.0144], ["N", 0.8337, 0.9948, 0.0131], ["N", 0.6702, 0.1656, 0.0124], ["N", 0.8338, 0.5029, 0.0126], ["N", 0.9963, 0.8302, 0.013], ["N", 0.9977, 0.3322, 0.0135], ["Ga", 0.1662, 0.6652, 0.0559], ["Ga", 0.336, 0.0016, 0.0547], ["Ga", 0.167, 0.1677, 0.0546], ["Ga", 0.3326, 0.5008, 0.0551], ["Ga", 0.5015, 0.8358, 0.0543], ["Ga", 0.4984, 0.3328, 0.0561], ["Ga", 0.6665, 0.6675, 0.0549], ["Ga", 0.833, 0.999, 0.0541], ["Ga", 0.6673, 0.1636, 0.0545], ["Ga", 0.8353, 0.5026, 0.055], ["Ga", 0.9977, 0.8331, 0.055], ["Ga", 0.9991, 0.3322, 0.0545], ["N", 0.0, 0.5, 0.0686], ["N", 0.1667, 0.8333, 0.0686], ["N", 0.0, 0.0, 0.0686], ["N", 0.1667, 0.3333, 0.0686], ["N", 0.3333, 0.6667, 0.0686], ["N", 0.3333, 0.1667, 0.0686], ["N", 0.5, 0.5, 0.0686], ["N", 0.6667, 0.8333, 0.0686], ["N", 0.5, 0.0, 0.0686], ["N", 0.6667, 0.3333, 0.0686], ["N", 0.8333, 0.6667, 0.0686], ["N", 0.8333, 0.1667, 0.0686], ["Ga", 0.0, 0.5, 0.1101], ["Ga", 0.1667, 0.8333, 0.1101], ["Ga", 0.0, 0.0, 0.1101], ["Ga", 0.1667, 0.3333, 0.1101], ["Ga", 0.3333, 0.6667, 0.1101], ["Ga", 0.3333, 0.1667, 0.1101], ["Ga", 0.5, 0.5, 0.1101], ["Ga", 0.6667, 0.8333, 0.1101], ["Ga", 0.5, 0.0, 0.1101], ["Ga", 0.6667, 0.3333, 0.1101], ["Ga", 0.8333, 0.6667, 0.1101], ["Ga", 0.8333, 0.1667, 0.1101], ["N", 0.1667, 0.6667, 0.1236], ["N", 0.3333, 1.0, 0.1236], ["N", 0.1667, 0.1667, 0.1236], ["N", 0.3333, 0.5, 0.1236], ["N", 0.5, 0.8333, 0.1236], ["N", 0.5, 0.3333, 0.1236], ["N", 0.6667, 0.6667, 0.1236], ["N", 0.8333, 1.0, 0.1236], ["N", 0.6667, 0.1667, 0.1236], ["N", 0.8333, 0.5, 0.1236], ["N", 0.0, 0.8333, 0.1236], ["N", 1.0, 0.3333, 0.1236], ["Ga", 0.1667, 0.6667, 0.1651], ["Ga", 0.3333, 1.0, 0.1651], ["Ga", 0.1667, 0.1667, 0.1651], ["Ga", 0.3333, 0.5, 0.1651], ["Ga", 0.5, 0.8333, 0.1651], ["Ga", 0.5, 0.3333, 0.1651], ["Ga", 0.6667, 0.6667, 0.1651], ["Ga", 0.8333, 1.0, 0.1651], ["Ga", 0.6667, 0.1667, 0.1651], ["Ga", 0.8333, 0.5, 0.1651], ["Ga", 0.0, 0.8333, 0.1651], ["Ga", 1.0, 0.3333, 0.1651], ["N", 0.0, 0.5, 0.1787], ["N", 0.1667, 0.8333, 0.1787], ["N", 0.0, 0.0, 0.1787], ["N", 0.1667, 0.3333, 0.1787], ["N", 0.3333, 0.6667, 0.1787], ["N", 0.3333, 0.1667, 0.1787], ["N", 0.5, 0.5, 0.1787], ["N", 0.6667, 0.8333, 0.1787], ["N", 0.5, 0.0, 0.1787], ["N", 0.6667, 0.3333, 0.1787], ["N", 0.8333, 0.6667, 0.1787], ["N", 0.8333, 0.1667, 0.1787], ["Ga", 0.0, 0.5, 0.2202], ["Ga", 0.1667, 0.8333, 0.2202], ["Ga", 0.0, 0.0, 0.2202], ["Ga", 0.1667, 0.3333, 0.2202], ["Ga", 0.3333, 0.6667, 0.2202], ["Ga", 0.3333, 0.1667, 0.2202], ["Ga", 0.5, 0.5, 0.2202], ["Ga", 0.6667, 0.8333, 0.2202], ["Ga", 0.5, 0.0, 0.2202], ["Ga", 0.6667, 0.3333, 0.2202], ["Ga", 0.8333, 0.6667, 0.2202], ["Ga", 0.8333, 0.1667, 0.2202], ["N", 0.1667, 0.6667, 0.2337], ["N", 0.3333, 1.0, 0.2337], ["N", 0.1667, 0.1667, 0.2337], ["N", 0.3333, 0.5, 0.2337], ["N", 0.5, 0.8333, 0.2337], ["N", 0.5, 0.3333, 0.2337], ["N", 0.6667, 0.6667, 0.2337], ["N", 0.8333, 1.0, 0.2337], ["N", 0.6667, 0.1667, 0.2337], ["N", 0.8333, 0.5, 0.2337], ["N", 0.0, 0.8333, 0.2337], ["N", 1.0, 0.3333, 0.2337], ["H", 0.3333, 1.0, 0.2553], ["H", 0.1667, 0.1667, 0.2553], ["H", 0.3333, 0.5, 0.2553], ["H", 0.5, 0.8333, 0.2553], ["H", 0.6667, 0.6667, 0.2553], ["H", 0.6667, 0.1667, 0.2553], ["H", 0.8333, 0.5, 0.2553], ["H", 0.0, 0.8333, 0.2553], ["H", 1.0, 0.3333, 0.2553], ["O", 0.1729, 0.8527, 0.6343], ["Zr", 0.8052, 0.4796, 0.6594], ["O", 0.6346, 0.8773, 0.8239], ["O", 0.7265, 0.01, 0.9062], ["O", 0.1315, 0.4807, 0.6865], ["O", 0.1141, 0.3724, 0.799], ["O", 0.7987, 0.1565, 0.8577], ["O", 0.6645, 0.3478, 0.6327], ["O", 0.5094, 0.0883, 0.6868], ["O", 0.2113, 0.0398, 0.683], ["O", 0.2771, 0.8221, 0.6889], ["O", 0.6382, 0.801, 0.9606], ["O", 0.5184, 0.2941, 0.735], ["Ca", 0.4969, 0.2239, 0.9232], ["O", 0.5468, 0.5761, 0.8576], ["Zr", 0.4366, 0.8257, 0.829], ["O", 0.1351, 0.36, 0.8664], ["O", 0.9713, 0.1681, 0.6889], ["Zr", 0.9325, 0.3582, 0.7679], ["O", 0.4855, 0.9901, 0.6321], ["O", 0.9267, 0.6639, 0.8922], ["Zr", 0.2094, 0.5463, 0.9411], ["O", 0.6189, 0.0851, 0.7361], ["O", 0.0361, 0.1337, 0.9098], ["Zr", 0.4547, 0.9116, 0.7167], ["Zr", 0.8613, 0.5218, 0.8155], ["Ca", 0.9909, 0.8339, 0.6638], ["Zr", 0.1692, 0.1927, 0.8739], ["O", 0.4997, 0.5228, 0.6334], ["O", 0.9985, 0.7149, 0.8347], ["O", 0.5609, 0.8453, 0.6893], ["Ca", 0.5202, 0.8754, 0.929], ["Ca", 0.1361, 0.3111, 0.7215], ["O", 0.9128, 0.9006, 0.7941], ["Ca", 0.6832, 0.7417, 0.7892], ["O", 0.6669, 0.8328, 0.6355], ["O", 0.7126, 0.5629, 0.8033], ["Zr", 0.6614, 0.2647, 0.7122], ["O", 0.3301, 0.9723, 0.7437], ["Ca", 0.1618, 0.6559, 0.6524], ["O", 0.9436, 0.1923, 0.755], ["Zr", 0.5202, 0.4438, 0.8249], ["O", 0.339, 0.2865, 0.8467], ["Ca", 0.1895, 0.8038, 0.7823], ["O", 0.3067, 0.241, 0.9075], ["O", 0.8168, 0.3898, 0.7399], ["Zr", 0.3528, 0.1066, 0.8356], ["Zr", 0.5179, 0.4754, 0.7252], ["O", 0.859, 0.1389, 0.9601], ["Zr", 0.1564, 0.9584, 0.7221], ["O", 0.1899, 0.0096, 0.8061], ["Zr", 0.1842, 0.1905, 0.942], ["O", 0.4441, 0.5381, 0.8002], ["O", 0.1222, 0.0983, 0.7394], ["Zr", 0.0688, 0.6355, 0.8699], ["O", 0.0148, 0.503, 0.9606], ["O", 0.4171, 0.9816, 0.815], ["O", 0.2518, 0.695, 0.8516], ["O", 0.042, 0.0082, 0.9616], ["Ca", 0.3441, 0.3325, 0.6568], ["O", 0.3986, 0.5959, 0.9224], ["O", 0.6989, 0.4475, 0.852], ["O", 0.3433, 0.1588, 0.6328], ["Zr", 0.2857, 0.5305, 0.7764], ["Ca", 0.8468, 0.9395, 0.9354], ["O", 0.4449, 0.5154, 0.6888], ["Ca", 0.0805, 0.1319, 0.784], ["O", 0.1575, 0.3282, 0.6351], ["O", 0.6951, 0.7573, 0.9045], ["O", 0.8315, 0.3156, 0.8072], ["O", 0.8456, 0.6569, 0.6352], ["Ca", 0.8565, 0.633, 0.7266], ["O", 0.6817, 0.46, 0.6945], ["O", 0.1282, 0.5701, 0.9058], ["Zr", 0.7015, 0.2729, 0.8667], ["O", 0.3402, 0.4308, 0.7468], ["Ca", 0.6691, 0.0385, 0.6593], ["O", 0.8532, 0.1633, 0.6319], ["O", 0.6423, 0.4962, 0.9127], ["O", 0.1757, 0.3568, 0.9601], ["O", 0.9844, 0.6281, 0.6846], ["Zr", 0.5081, 0.6813, 0.6589], ["Ca", 0.8842, 0.2237, 0.9177], ["Zr", 0.3465, 0.0101, 0.6576], ["O", 0.018, 0.1197, 0.8366], ["O", 0.356, 0.6722, 0.6348], ["Ca", 0.3534, 0.5773, 0.8754], ["O", 0.3171, 0.7146, 0.9639], ["Ca", 0.8626, 0.534, 0.9311], ["O", 0.8282, 0.8302, 0.8569], ["Zr", 0.5903, 0.6115, 0.9381], ["O", 0.4929, 0.2583, 0.8092], ["O", 0.3375, 0.1692, 0.9606], ["Zr", 0.9906, 0.307, 0.6605], ["Zr", 0.1518, 0.6343, 0.7158], ["O", 0.3433, 0.7194, 0.7349], ["O", 0.9426, 0.4492, 0.8531], ["O", 0.9745, 0.471, 0.634], ["Zr", 0.9881, 0.2904, 0.8359], ["O", 0.5042, 0.8279, 0.8727], ["O", 0.8045, 0.3015, 0.679], ["Zr", 0.0015, 0.9082, 0.8305], ["O", 0.4774, 0.4613, 0.9648], ["O", 0.6621, 0.6422, 0.7432], ["Ca", 0.4963, 0.1384, 0.7709], ["O", 0.4989, 0.1472, 0.8699], ["Zr", 0.7312, 0.6315, 0.8781], ["Ca", 0.8803, 0.0082, 0.7237], ["O", 0.9473, 0.857, 0.7089], ["O", 0.1176, 0.4811, 0.7463], ["O", 0.7919, 0.6544, 0.9597], ["O", 0.743, 0.3118, 0.9069], ["O", 0.1691, 0.0136, 0.8619], ["O", 0.9961, 0.5692, 0.7853], ["Zr", 0.7095, 0.9251, 0.8676], ["O", 0.5141, 0.0394, 0.9565], ["O", 0.3343, 0.714, 0.7941], ["O", 0.0841, 0.7466, 0.7384]]}, "definitions": "The barrier for holes is the channel's valence edge less the insulator's, and that for electrons is the insulator's conduction edge less the channel's. By our own rule, the glass's valence edge passes over one filled level for every 20 anions, which in oxides usually puts it 0.2 to 0.7 eV under the highest, and with nitrogen can put it further. Its conduction edge passes over up to as many empty levels that are spread over fewer than ten atoms.", "run_times": ["r²SCAN and HSE06 on the channel's crystal (4 atoms): 11 s on 16 vCPUs (Intel Xeon).", "melt, quench and vibrations of the glass with PET-MAD, 6 runs (104 atoms): 931 to 984 s each on 4 vCPUs (Intel Xeon).", "r²SCAN relaxation of the glass in the DFT code, 6 runs (104 atoms): 106 to 472 s each on 16 vCPUs (AMD EPYC, Intel Xeon).", "levels of the glass in the DFT code, once with HSE06 and twice with dielectric-dependent PBE0, 6 runs (104 atoms): 231 to 384 s each on 16 vCPUs (AMD EPYC).", "melt and quench of the insulator on the channel with PET-MAD, 10 runs (286 atoms): 710 to 1,575 s each on 16 vCPUs (AMD EPYC, Intel Xeon).", "r²SCAN relaxation of the stack in the DFT code, 10 runs (376 atoms): 304 to 622 s each on 16 vCPUs (AMD EPYC, Intel Xeon)."]}